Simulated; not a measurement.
{"step": "Mo(OH)Cl4* → MoCl4* + OH*", "face": "Mo(111)", "about": "Part of a network of reactions for the thermal atomic layer deposition of Mo on itself. The slab was cut from the crystal at rev-vdW-DF2's lattice (a = 3.149 Å), and is 9.7 Å thick, with its lowest 50% of atoms held. In rev-vdW-DF2 its surface energy is 8% above that of the lowest face that was tried, (110). In rev-vdW-DF2's tests of this slab with Cl, CO and an adatom, a finer k-mesh than the energies' moved an energy of adsorption by up to 0.03 eV (1.5%), a wider cell (where the site was the same) by 0.010 eV (0.6%), and more held layers by 0.06 eV (3.7%), where the percentages are of those energies' mean size.", "method": "Plane-wave PAW DFT in our DFT code. rev-vdW-DF2 made the structures and vibrations, from starts that learned potentials proposed, and r²SCAN+rVV10, optB88-vdW and RPBE are single points on those structures. optB88-vdW is close kin to rev-vdW-DF2, so their agreement shows little, and RPBE has no dispersion, so it binds large fragments too weakly. A star marks what is adsorbed. Each fragment is alone in its cell on a clean face, where a film that grows is crowded and rough. Energies are electronic, with no zero-point energy unless they say so. The slab is Mo84, with its lowest 42 atoms held, in a cell of 1.20 nm² by 27.5 Å, with a dipole correction. Its k-mesh is 2×2 shifted for structures and 3×3 shifted for energies, which are extrapolated from a Gaussian smearing of 0.2 eV. Each energy had a search for lower electronic states. rev-vdW-DF2's also tested for a magnet, and the other methods have spin only where it found one. Wavenumbers are with the slab held still, so by the reduced mass the stretch of a bond to one of its atoms is too low, by up to about half where that atom is much the lighter. Reactants and products are each at their lowest found, and apart, from runs that aren't among those timed here. For a metal complex that any cycle doses, a whole silane, H2, O2, O3 and N2O, that is only among the forms in which it lands from the gas. Atoms count as bonded within 1.22 times the sum of their covalent radii plus 0.1 Å, and hollows of different stacking aren't told apart.", "search": "The learned potential PET-MAD began 18 scans and 40 guesses with the bonds half made, and refined the lowest, which it also tried at 24 other places. Another learned potential climbed from 32 copies of the lowest tops. DFT tried 2 of the lowest paths, and a lower one may exist. Moves between sites and conformers are taken to be faster than the step. One calculator jumped between all these structures, which is the likely cause of any warning on its trajectory's energy.", "known_errors": ["Against 15 barriers of small molecules on Ru, Rh, Ir and NiAl, derived from measurements (three are those of functionals that match molecular beams, one of them RPBE), the mean absolute error was 0.41 eV (46% of the mean size) in rev-vdW-DF2, 0.50 (55%) in r²SCAN+rVV10, 0.35 (39%) in optB88-vdW and 0.16 (18%) in RPBE. On average rev-vdW-DF2 put the 7 from the gas 0.56 eV (77%) too low, the 5 splittings on the surface 0.29 eV (31%) too low and the 3 recombinations 0.28 eV (22%) too high. In rev-vdW-DF2, 29 differences between them of over 0.2 eV (0.87 on average) were 58% off, and 86% had the right sign. So rev-vdW-DF2 missed our pass mark (0.2 eV and 25%, with differences under 50% off and 85% right in sign). RPBE met it. Trends between faces are barely tested. No measured case had a halogen, a precursor or a large ligand, or was on Mo or a silicide.", "In all 26 whole reactions that were checked against tabulated enthalpies (of metal halides, carbonyls and RuO₄), all four methods put the way from the gaseous precursor to the film too far uphill, by a mean 1.6 to 1.9 eV a molecule (47% to 57% of the mean size). Their spread doesn't show this error, and how it's shared among the steps is unknown.", "A random 162 steps were searched again on PET-MAD alone, about three times as hard and from another seed. In rev-vdW-DF2 its top was over 0.1 eV lower (about 14% of a typical barrier) in 24, and that much higher in 11. Only 10 of the lower ones were converged saddles that lead to the products, and those were at most 0.5 eV lower.", "As a test of the program alone, VASP made r²SCAN+rVV10 single points on the same structures for 1099 steps of smaller fragments without spin. Its barriers differed from our DFT code's by a mean 0.004 eV (0.6% of their mean size), and by at most 0.03."], "outcome": "On the lowest proposed path DFT couldn't converge this step's saddle, so the barrier is only an estimate, which may be too high or too low. The top is no stationary point: DFT relaxed it with its reacting coordinates held where PET-MAD's path was highest, and with springs on any other bond within the adsorbate that was about to part. ", "reaction_energy_eV": {"rev-vdW-DF2": 0.15, "r²SCAN+rVV10": 0.23, "optB88-vdW": -0.01, "RPBE": -0.06, "range": "0.29 eV, 258% of their mean size (0.24 eV without RPBE)", "signs": "differ, but only by RPBE's"}, "in_rev-vdW-DF2": {"apart": {"Mo(OH)Cl4*": "Mo to 7 Mo; Cl to 2 Mo (×3); O to 1 Mo", "MoCl4*": "Mo to 4 Mo; Cl to 1 Mo (×3); Cl to 3 Mo", "OH*": "O to 2 Mo"}, "at_the_top": {"bonds_to_the_slab_Å": {"Mo1–Mo(s)": [2.85, 2.91, 2.96, 3.08, 3.13, 3.2, 3.47], "Cl2–Mo(s)": [2.51, 2.54], "Cl3–Mo(s)": [2.47, 2.52], "Cl5–Mo(s)": [2.48, 2.54], "O6–Mo(s)": [1.99]}, "own_bonds_Å": {"Mo1–Cl2": 2.53, "Mo1–Cl3": 2.56, "Mo1–Cl4": 2.43, "Mo1–Cl5": 2.64, "Mo1–O6": 2.09, "O6–H7": 0.98}, "bader_charge_e": -1.83, "bader_charges_e": {"Mo1": 1.01, "Cl2": -0.56, "Cl3": -0.58, "Cl4": -0.57, "Cl5": -0.58, "O6": -1.14, "H7": 0.6}, "work_function_eV": {"clean": 4.27, "with_it": 4.84}, "d_band_centre_of_the_bonded_atoms_when_clean_eV": -0.17, "largest_move_of_a_slab_atom_Å": 0.23, "wavenumbers_cm-1": "44 71 104 123 130 134 154 167 173 189 204 208 245 251 260 270 294 418 517 712 3592"}}, "notes": ["Past the top further bonds part, to give MoCl* + OH* + 3 Cl*, so the path doesn't end at the equation's products, and any backward rate follows only from detailed balance.", "In rev-vdW-DF2, r²SCAN+rVV10 the top lies below the reactants or the products, so the barrier is only the rise to the higher of those."], "run_times": ["a search for a fragment's poses with the learned potential PET-MAD (91 atoms): 1,163 s on 16 vCPUs (Intel Xeon).", "a search for a step's saddles with the learned potential PET-MAD (91 atoms): 1,281 s on 16 vCPUs (AMD EPYC).", "rev-vdW-DF2 search for a saddle and its ends in our DFT code, with the learned potential PET-MAD choosing the steps, 2 runs (91 atoms): 672 to 8,592 s each on 16 vCPUs (AMD EPYC, Intel Xeon).", "rev-vdW-DF2 relaxation of a slab in our DFT code (84 atoms): 71 s on 16 vCPUs (Intel Xeon).", "rev-vdW-DF2 single point on a slab in our DFT code, with a search for lower electronic states, 3 runs (84 to 91 atoms): 73 to 610 s each on 16 vCPUs (AMD EPYC, Intel Xeon).", "r²SCAN+rVV10 single point on a slab in our DFT code, with a search for lower electronic states, 2 runs (84 to 91 atoms): 220 to 418 s each on 16 vCPUs (AMD EPYC).", "optB88-vdW single point on a slab in our DFT code, with a search for lower electronic states, 2 runs (84 to 91 atoms): 70 to 171 s each on 16 vCPUs (AMD EPYC, Intel Xeon).", "RPBE single point on a slab in our DFT code, with a search for lower electronic states, 2 runs (84 to 91 atoms): 55 to 80 s each on 16 vCPUs (AMD EPYC).", "searches for saddles and their ends with a learned potential, and not DFT (91 atoms): 33 s on one shared H100.", "rev-vdW-DF2 force constants of an adsorbate by finite differences in our DFT code, 2 runs (91 atoms): 541 to 697 s each on 16 vCPUs (AMD EPYC)."]}